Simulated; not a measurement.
{"property": "XPS core-level shifts at a defect", "host": "hexagonal La₂O₃", "formula": "La2O3", "space_group": "P-3m1", "defect": "N on a site of O next to a vacancy of O", "symbol": "N_O–v_O(-1)", "charge": -1, "series": ["Core-level shifts of N in hexagonal La₂O₃", "Core-level shifts of the host's atoms around a guest on a site of O next to a vacancy of O in hexagonal La₂O₃"], "method": "Every value is calculated by DFT, and not measured, in the plane-wave PAW program VASP 6.6.1. The cell has 120 sites, on a lattice from r²SCAN in our DFT code, with one mean-value k-point, a cutoff of 410 eV and the PAW files La, N and O. The start is the lowest state of this charge in an earlier search of many sites, shapes and spins, in r²SCAN and HSE06. Its relaxation is in the meta-GGA r²SCAN, as a closed shell. That state's bonds, charges and core levels are used to choose at most three atoms, within 5.5 Å of the defect. On that structure, r²SCAN, the screened hybrid HSE06 and the GGA PBEsol give each one's binding energy as the difference of two total energies (ΔSCF), without and with a whole core hole. Its electron leaves the cell, the valence electrons relax, and the atoms and the other core electrons are held. The hole has no spin, and there is no spin–orbit coupling. Such an energy holds a constant of the PAW file, so only its shift is given, from a reference in the same supercell. Our own code aligns each cell with the perfect one by its far atoms' core levels, and takes out the potential of a charged defect's images, as Kumagai and Oba's point charges (Phys. Rev. B 89, 195205) in the crystal's calculated static permittivity. Bader charges are from critic2, with the smooth valence density summed in the whole density's basins, so they can differ from all-electron ones. The warm-ups start from neutral atoms' density, which in a charged cell draws a harmless warning from VASP's mixer (BRMIX).", "definitions": "A positive shift is to a higher binding energy. It's that between two peaks of one sample, with one Fermi level, in the limit of few defects. A defect that moves the Fermi level also moves all the peaks together, which isn't counted. A charged defect's own potential is counted, with no screening by free carriers or by a nearby defect of the other sign. The initial-state part is from the Kohn–Sham core level in the ground state, and the screening part is the rest, which is negative where the electrons screen the hole better than at the reference. The final state is the one that an SCF with a closed shell reached, and there are no satellites, widths or intensities. Few atoms lie beside a dilute defect, so a shift doesn't show that its peak could be seen. A small v is a vacancy.", "lab_check": "This method missed its lab check, whose mark was a mean miss of 25%. On 36 shifts of a host's atom with one or two known bonds changed, r²SCAN's mean miss was 0.63 eV, or 56% of the measured shifts' mean size (59% in HSE06 and 52% in PBEsol). Of the 34 that were measured at 0.3 eV or more, it gave 33 the right sign and 1 almost no shift, but it gave the smaller shift of Si–H in silicon the wrong sign. All are lines of O, C, Si, Ge or As, so no metal's line was checked, and none was measured at a lone defect in a bulk crystal. They are of the same bond at a surface, at an interface or in a film, where its strain, screening and charge differ. Our shift was too large in 13 of the 14 where our defect was charged (mostly O–H), and too small in 15 of the 22 where it was neutral. On 6 shifts between two forms of a guest, mostly in heavily doped or implanted samples, r²SCAN's mean miss was 2.55 eV (89%), with every sign right. Most of that miss is from two shifts in SiO₂ between forms of opposite charge, which it made about 2.5 times too large.", "known_error": "In our tests in r²SCAN, a cell about twice as large moved 35 shifts at 16 charged defects by a mean 0.02 eV (1.5% of their mean size) and at most 0.08, and 12 shifts at 6 neutral ones by a mean 0.04 eV (6%) and at most 0.15, at a deep defect in silicon. A cutoff of 600 eV with harder PAW files for the light elements moved 20 shifts by a mean 0.01 eV (0.7%). Like atoms' core levels in the perfect cells differ by up to 0.04 eV, and mostly by under 0.01, so a shift of under 0.1 eV means little. Searching 61 defects again, with three times the random moves, found a lower state at 7 of their 183 stable charges (4%).", "notes": ["In r²SCAN 0.46 electrons lie in Bader basins with no nucleus, in the vacancy or in bonds, and no atom's charge counts them."], "lines": [{"line": "N 1s", "atom": "N1", "which": "the defect's own N", "neighbours_in_r²SCAN": "4 La at 2.33 to 2.39 Å and 3 O at 2.97 Å", "Bader_charge_in_r²SCAN_e": -1.71, "against": "the line of N_O(-1) in the same crystal", "shift_eV": {"r²SCAN": -0.06, "HSE06": -0.06, "PBEsol": -0.04}, "agreement_between_methods": "The three methods agree that it's within 0.1 eV of zero. They span 0.02 eV.", "parts_in_r²SCAN_eV": {"initial_state": 0.0, "screening": -0.06}, "alignment_and_images_included_in_r²SCAN_eV": -0.03, "reference_sites_in_r²SCAN": [{"neighbours": "4 La at 2.33 to 2.39 Å and 3 O at 2.96 to 2.97 Å", "Bader_charge_e": -1.7}]}, {"line": "O 1s", "atom": "O17", "which": "of the O at and around the defect, the one with the largest initial-state shift, which is on or near a site of its own, 3.3 Å from the nearest part of the defect", "neighbours_in_r²SCAN": "6 La at 2.65 to 2.83 Å and 1 N at 3.25 Å", "Bader_charge_in_r²SCAN_e": -1.44, "against": "the line of O on the same kind of site in the perfect crystal", "shift_eV": {"r²SCAN": -0.15, "HSE06": -0.16, "PBEsol": -0.14}, "shift_from_the_mean_line_of_all_its_sites_eV": {"r²SCAN": -0.41, "HSE06": -0.43, "PBEsol": -0.39}, "agreement_between_methods": "The three methods agree on the sign. They span 0.02 eV, or 13% of their mean size.", "parts_in_r²SCAN_eV": {"initial_state": -0.13, "screening": -0.02}, "alignment_and_images_included_in_r²SCAN_eV": -0.12, "reference_sites_in_r²SCAN": [{"is_this_atom's": true, "share": 0.33, "neighbours": "6 La at 2.73 Å", "Bader_charge_e": -1.44, "shift_from_the_mean_eV": -0.26}, {"share": 0.67, "neighbours": "4 La at 2.37 to 2.45 Å", "Bader_charge_e": -1.36, "shift_from_the_mean_eV": 0.13}]}], "structure_in_r²SCAN": {"shape": "One N lies on a 4-fold site of O, with 4 La at 2.33 to 2.39 Å and 3 O at 2.97 Å. A 6-fold site of O is empty, 3.13 Å from the N. The empty site of O is of kind 1 of 2, which has 6 La at 2.73 Å in the perfect crystal. The site of O that holds N is of kind 2 of 2, which has 4 La at 2.37 to 2.45 Å in the perfect crystal.", "largest_force_eV_per_Å": 0.03, "nearest_and_most_shifted_atoms": {"columns": "atom, x, y and z (Å from the defect's middle), Bader charge (e), and initial-state shift (eV; La 3d, N 1s and O 1s) from its own site in the perfect crystal, or for one of the defect's own atoms from its reference", "rows": ["N1 0.000 -1.130 1.085 -1.71 +0.00", "La2 0.000 -3.377 0.457 +2.01 -0.36", "La3 -1.978 -0.037 0.491 +1.88 -0.49", "La4 1.980 -0.036 0.491 +1.88 -0.50", "La5 0.000 -1.142 3.472 +2.01 -0.32", "La6 -0.001 -1.207 -2.596 +1.94 -0.17", "La7 2.006 2.294 -2.637 +1.92 -0.22", "La8 -2.009 2.294 -2.637 +1.92 -0.22", "La9 0.000 3.453 0.473 +1.91 -0.25", "O10 0.000 -3.455 2.934 -1.37 -0.12", "O11 2.019 0.008 2.945 -1.36 -0.11", "O12 -2.018 0.007 2.946 -1.37 -0.11", "O13 -1.944 -0.001 -3.241 -1.38 -0.07", "O14 1.943 -0.002 -3.242 -1.38 -0.08", "O15 -1.951 2.276 1.106 -1.38 -0.10", "O16 1.951 2.277 1.107 -1.38 -0.11", "O17 2.043 -2.344 -1.138 -1.44 -0.13"]}, "references": {"N_O(-1)": "One N lies on a 4-fold site of O, with 4 La at 2.33 to 2.39 Å and 3 O at 2.96 to 2.97 Å. The site of O that holds N is of kind 2 of 2, which has 4 La at 2.37 to 2.45 Å in the perfect crystal."}, "primitive_cell_Å": ["3.9352 0.0000 0.0000", "-1.9676 3.4080 0.0000", "0.0000 0.0000 6.1270"], "supercell_matrix": [[2, 4, 0], [2, -2, 0], [-1, -2, -2]], "nearest_image_Å": 13.6}, "run_times": ["r²SCAN relaxation in VASP, with core levels and a triplet's single point, 2 runs (119 to 120 atoms): 3,111 to 3,384 s each on 16 vCPUs (AMD EPYC).", "r²SCAN relaxation of the perfect cell in VASP, with core levels (120 atoms): 1,021 s on 16 vCPUs (AMD EPYC).", "r²SCAN single points without a core hole and with each, in VASP, from a semilocal warm-up, 3 runs (119 to 120 atoms): 2,214 to 2,394 s each on 16 vCPUs (AMD EPYC, Intel Xeon).", "HSE06 single point without a core hole, in VASP, from a semilocal warm-up, 3 runs (119 to 120 atoms): 1,325 to 2,437 s each on 16 vCPUs (AMD EPYC, Intel Xeon).", "HSE06 single point with a core hole, in VASP, from a semilocal warm-up, 5 runs (119 to 120 atoms): 1,027 to 2,114 s each on 16 vCPUs (AMD EPYC, Intel Xeon).", "PBEsol single points without a core hole and with each, in VASP, from a semilocal warm-up, 3 runs (119 to 120 atoms): 423 to 1,007 s each on 16 vCPUs (AMD EPYC).", "PBEsol single point without a core hole, in VASP, from a semilocal warm-up (120 atoms): 292 s on 16 vCPUs (AMD EPYC).", "r²SCAN single point in VASP, and its Bader charges in critic2, 3 runs (119 to 120 atoms): 481 to 930 s each on 16 vCPUs (AMD EPYC)."]}